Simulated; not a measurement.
{"property": "core-level binding energies and their shifts (XPS)", "surface": "bare Mo(110)", "species": "Ru(C6H6)(chd) ((benzene)(1,3-cyclohexadiene)ruthenium), adsorbed whole. Its Ru is bonded to 4 Mo of the surface; 5 of its C are each bonded to 1 Mo of the surface; 2 of its C are each bonded to 2 Mo of the surface; 2 of its H are each bonded to 1 Mo of the surface. Within the adsorbate 5 Ru–C bonds opened.", "structure_from": "r²SCAN+rVV10 in our DFT code relaxed it, after a search with a learned potential. It's a structure in which the adsorbate stays whole, but not the lowest.", "series": ["Core levels after adsorption of compounds of Ru on bare Mo(110), changing the ligands", "Core levels after adsorption of Ru(C6H6)(chd) on the close-packed faces of bare metals, changing the metal", "Core levels after adsorption of Ru(C6H6)(chd) on the metals, nitrides and oxides that meet in selective deposition, changing the surface"], "slab": "The slab was cut from the bulk crystal, with 4 atomic layers. The lowest 2 are held at the bulk's places. Here its cell has 64 Mo, Ru, 12 C and 14 H in all, on 1.12 nm², which makes 0.89 of the added species per nm².", "definition": "A binding energy is the energy that takes one electron out of that atom's core shell, with the other electrons relaxed and the nuclei held, as in the main line of an X-ray photoelectron spectrum (XPS). It counts from the Fermi level. For a shift from a gas, the clean face's work function is added. A shift is this line less the other, so that a positive one is a higher binding energy. Its initial-state part is the change in the depth of the shell's Kohn–Sham level without a hole, and its final-state part is the rest, which is negative where the hole is better screened. Satellites, multiplets and vibrations are left out.", "method": "Plane-wave PAW DFT in VASP 6.6.1, in r²SCAN, RPBE and PBEsol, all on that one structure, with a cutoff of 450 eV, real-space projectors, Gaussian smearing of 0.15 eV, a Γ-centred 3×3 mesh, and the Coulomb kernel cut off across the vacuum. The PAW files are Mo_sv, Ru, C and H. Each energy is the difference of two self-consistent total energies, with and without the hole (ΔSCF). The hole is spherical and has no spin, and the rest of the core is frozen. The runs have no spin. The electron goes to the Fermi level. Our own classical correction, for a charge and its mirror image with the calculated dipole, takes out the repulsion of the hole's periodic images. Charges are Bader's, from critic2, and count the hole's own. They're only a rough guide to a shift, since a hole makes its atom's basin swell, and the border between two atoms of one element moves easily. So a species' gain of Bader electrons overstates what the hole draws from the slab, most of all where its atom is bonded to the surface. A bond here is a distance within about 0.4 Å of the sum of two covalent radii.", "scale": "The calculation gives only differences, so each functional is made to match one measured line of each element, which no shift depends on: Ru 3d5/2 at 280 eV from the Fermi level in ruthenium (as given by the X-Ray Data Booklet); C 1s at 290.84 eV in CH4 gas (as given by Wang and Chong, 2025); Mo 3d5/2 at 227.9 eV from the Fermi level in molybdenum (as given by the X-Ray Data Booklet).", "known_errors": "Our lab check was on faces of metals, clean and with atoms or small molecules. r²SCAN missed 19 measured shifts of the substrate's own top atoms by 0.07 eV on average, or 20% of their mean size (RPBE by 0.06 eV and PBEsol by 0.06 eV), and by 0.1 at most, and had the right sign in 15 of the 15 of 0.2 eV or more. It missed 34 binding energies by 0.20 eV on average, or 0.05% (RPBE by 0.26 eV and PBEsol by 0.27 eV), and by 0.7 at most. In a change of those from one species or surface to another it missed by 0.29 eV, or 23% of the changes' mean size. That met our own marks. It had no case like this one, with such a species on this sort of substrate, so these values' errors may be larger. A transition metal's own line in a compound is less sure: r²SCAN missed 6 measured shifts of Ti, Cr, Fe and Co between gases by 0.45 eV on average, or 18% (HSE06 by 0.30 eV). The scale of Ru is set in a metallic crystal, and carries over to other materials less well. On such scales r²SCAN's binding energies of gases were off from measurements by -0.1 to +0.1 eV for Sn, -1.2 to -0.3 eV for Ti, -1.1 to -0.3 eV for Cr, +0.3 to +0.4 eV for Fe and +0.2 to +0.9 eV for Co (at most 0.3%), and no other element was tested. A distance between such a line and another element's has that error too, and shifts between like compounds should be surer. On the molecules by which we chose the PAW files, r²SCAN's shifts differed on average from those of all-electron PySCF, whose whole core relaxes, by 0.34 eV for Ru (5%; 3 molecules; 0.07 eV in the final-state part alone), 0.05 eV for C (1%; 10 molecules; 0.03 eV in the final-state part alone) and 0.17 eV for Mo (3%; 4 molecules; 0.04 eV in the final-state part alone). In tests on Al, Cu or Ru, a line moved by 0.02 eV on average and 0.07 at most with the holes twice as far apart, at the same coverage (6 holes, in PBEsol); by 0.01 eV on average and 0.02 at most with a finer k-mesh (6 holes, in PBEsol); by 0.04 eV on average and 0.14 at most with a cutoff of 600 eV and exact projectors (6 holes, in r²SCAN). At the top of a tall species the holes' distance moved one by 0.11 eV. No thicker slab of a metal was tested. No shift of a surface species from a free molecule was checked against measurements, and such a one also has the error of the face's vacuum level. The lines are for this coverage, and include the field of the species in the other cells. In three PBEsol tests outside metals, a quarter of the coverage moved a line by 0.14 to 0.37 eV, or 14 to 27% of the species' change to the vacuum level. A line also depends on its structure: bonds 0.02 Å shorter moved one molecule's Hf 4f by 0.22 eV.", "doubts_on_the_structure": ["It counts as whole, but has 5 Ru–C bonds stretched by over 18%, and so has gone part of the way to a reaction."], "not_calculated": "The lines of 2 further sorts of atom in or beside the species.", "substrate": {"about": "Its own lines are of a hole in a supercell of 64 atoms of the bulk crystal, at the slab's calculated lattice. The scales' crystals have lattices of their own, so even a pure metal's line can differ a little from the one that sets its scale.", "binding_energy_eV": {"Mo 3d5/2": {"r²SCAN": 227.9, "RPBE": 227.9, "PBEsol": 227.9}}, "clean_face's_work_function_eV": {"r²SCAN": 4.63, "RPBE": 4.45, "PBEsol": 4.74}, "work_function_with_the_species_in_r²SCAN_eV": 3.33}, "lines": [{"line": "Ru 3d5/2", "atom": "Ru1", "which_is": "Ru in Ru(C6H6)(chd), bonded to 5 C, and to 4 Mo of the surface", "atoms_like_it_with_itself": 1, "bond_lengths_ang": {"C": [2.18, 2.22, 2.22, 2.25, 2.33], "surface Mo": [2.47, 2.58, 2.81, 3.0]}, "height_over_the_clean_face's_outermost_heavy_atom_ang": 2.0, "binding_energy_eV": {"r²SCAN": 279.61, "RPBE": 279.62, "PBEsol": 279.61}, "shifts": [{"from": "free Ru(C6H6)(chd)'s Ru bonded to 10 C", "eV": {"r²SCAN": -1.1, "RPBE": -1.22, "PBEsol": -0.99}, "initial-state_part_in_r²SCAN_eV": 1.52, "final-state_part_in_r²SCAN_eV": -2.62}], "in_r²SCAN": {"bader_charge_without_and_with_the_hole_e": [-0.03, -0.27], "species'_gain_of_bader_electrons_with_the_hole": 1.02, "correction_for_the_hole's_images_already_included_eV": 0.0}}, {"line": "C 1s", "atom": "C2", "which_is": "C in Ru(C6H6)(chd), bonded to H and 2 C, and to 2 Mo of the surface", "atoms_like_it_with_itself": 2, "bond_lengths_ang": {"H": [1.15], "C": [1.49, 1.53], "surface Mo": [2.32, 2.55]}, "height_over_the_clean_face's_outermost_heavy_atom_ang": 2.1, "binding_energy_eV": {"r²SCAN": 284.32, "RPBE": 284.35, "PBEsol": 284.49}, "shifts": [{"from": "free Ru(C6H6)(chd)'s C bonded to H, 2 C and Ru (the one at 289.13 eV in r²SCAN, 1.43, 1.52 and 2.16 Å from its heavy neighbours)", "eV": {"RPBE": -0.34, "PBEsol": -0.13}, "initial-state_part_in_r²SCAN_eV": 2.32, "final-state_part_in_r²SCAN_eV": -2.5}], "in_r²SCAN": {"bader_charge_without_and_with_the_hole_e": [-0.29, -1.1], "species'_gain_of_bader_electrons_with_the_hole": 0.8, "range_of_the_like_atoms'_initial-state_shifts_from_this_one_eV": [0.0, 0.06], "correction_for_the_hole's_images_already_included_eV": 0.0}}, {"line": "C 1s", "atom": "C3", "which_is": "C in Ru(C6H6)(chd), bonded to H and 2 C, and to Mo of the surface", "atoms_like_it_with_itself": 2, "bond_lengths_ang": {"H": [1.09], "C": [1.47, 1.47], "surface Mo": [2.25]}, "height_over_the_clean_face's_outermost_heavy_atom_ang": 2.3, "binding_energy_eV": {"r²SCAN": 283.77, "RPBE": 283.8, "PBEsol": 283.91}, "shifts": [{"from": "free Ru(C6H6)(chd)'s C bonded to H, 2 C and Ru (the mean of 6 such atoms, at 290.33 eV in r²SCAN, which lie from 290.23 to 290.40)", "eV": {"r²SCAN": -1.93, "RPBE": -1.98, "PBEsol": -1.76}, "initial-state_part_in_r²SCAN_eV": 0.51, "final-state_part_in_r²SCAN_eV": -2.44}], "in_r²SCAN": {"bader_charge_without_and_with_the_hole_e": [-0.16, -1.2], "species'_gain_of_bader_electrons_with_the_hole": 0.88, "range_of_the_like_atoms'_initial-state_shifts_from_this_one_eV": [0.0, 0.19], "correction_for_the_hole's_images_already_included_eV": 0.0}}, {"line": "C 1s", "atom": "C4", "which_is": "C in Ru(C6H6)(chd), bonded to H and 2 C, and to Mo of the surface", "atoms_like_it_with_itself": 1, "bond_lengths_ang": {"H": [1.09], "C": [1.46, 1.47], "surface Mo": [2.45]}, "height_over_the_clean_face's_outermost_heavy_atom_ang": 2.1, "binding_energy_eV": {"r²SCAN": 284.42, "RPBE": 284.43, "PBEsol": 284.55}, "shifts": [{"from": "free Ru(C6H6)(chd)'s C bonded to H, 2 C and Ru (the mean of 6 such atoms, at 290.33 eV in r²SCAN, which lie from 290.23 to 290.40)", "eV": {"r²SCAN": -1.28, "RPBE": -1.35, "PBEsol": -1.12}, "initial-state_part_in_r²SCAN_eV": 1.24, "final-state_part_in_r²SCAN_eV": -2.52}], "in_r²SCAN": {"bader_charge_without_and_with_the_hole_e": [-0.27, -1.22], "species'_gain_of_bader_electrons_with_the_hole": 0.87, "correction_for_the_hole's_images_already_included_eV": 0.0}}, {"line": "C 1s", "atom": "C5", "which_is": "C in Ru(C6H6)(chd), bonded to H, 2 C and Ru, and to Mo of the surface", "atoms_like_it_with_itself": 1, "bond_lengths_ang": {"H": [1.09], "C": [1.43, 1.5], "Ru": [2.25], "surface Mo": [2.55]}, "height_over_the_clean_face's_outermost_heavy_atom_ang": 2.6, "binding_energy_eV": {"r²SCAN": 284.39, "RPBE": 284.41, "PBEsol": 284.53}, "shifts": [{"from": "free Ru(C6H6)(chd)'s C bonded to H, 2 C and Ru (the mean of 6 such atoms, at 290.33 eV in r²SCAN, which lie from 290.23 to 290.40)", "eV": {"r²SCAN": -1.3, "RPBE": -1.37, "PBEsol": -1.14}, "initial-state_part_in_r²SCAN_eV": 1.05, "final-state_part_in_r²SCAN_eV": -2.35}], "in_r²SCAN": {"bader_charge_without_and_with_the_hole_e": [-0.21, -1.21], "species'_gain_of_bader_electrons_with_the_hole": 0.87, "correction_for_the_hole's_images_already_included_eV": 0.0}}, {"line": "C 1s", "atom": "C6", "which_is": "C in Ru(C6H6)(chd), bonded to H, 2 C and Ru, and to Mo of the surface", "atoms_like_it_with_itself": 1, "bond_lengths_ang": {"H": [1.13], "C": [1.44, 1.49], "Ru": [2.18], "surface Mo": [2.46]}, "height_over_the_clean_face's_outermost_heavy_atom_ang": 2.4, "binding_energy_eV": {"r²SCAN": 284.63, "RPBE": 284.64, "PBEsol": 284.76}, "shifts": [{"from": "free Ru(C6H6)(chd)'s C bonded to H, 2 C and Ru (the one at 289.70 eV in r²SCAN, 1.42, 1.43 and 2.13 Å from its heavy neighbours)", "eV": {"r²SCAN": -0.44, "RPBE": -0.57, "PBEsol": -0.36}, "initial-state_part_in_r²SCAN_eV": 2.12, "final-state_part_in_r²SCAN_eV": -2.56}], "in_r²SCAN": {"bader_charge_without_and_with_the_hole_e": [-0.32, -1.22], "species'_gain_of_bader_electrons_with_the_hole": 0.82, "correction_for_the_hole's_images_already_included_eV": 0.0}}, {"line": "C 1s", "atom": "C7", "which_is": "C in Ru(C6H6)(chd), bonded to H, 2 C and Ru", "atoms_like_it_with_itself": 3, "bond_lengths_ang": {"H": [1.09], "C": [1.39, 1.51], "Ru": [2.33]}, "height_over_the_clean_face's_outermost_heavy_atom_ang": 4.2, "doubt": "The hole draws much of an electron from the slab, although it lies over 4 Å above the surface. That state may be weak in a spectrum, whose main line would then lie higher.", "binding_energy_eV": {"r²SCAN": 284.35, "RPBE": 284.34, "PBEsol": 284.47}, "shifts": [{"from": "free Ru(C6H6)(chd)'s C bonded to H, 2 C and Ru (the one at 289.13 eV in r²SCAN, 1.43, 1.52 and 2.16 Å from its heavy neighbours)", "eV": {"RPBE": -0.35}, "initial-state_part_in_r²SCAN_eV": 2.21, "final-state_part_in_r²SCAN_eV": -2.35}], "in_r²SCAN": {"bader_charge_without_and_with_the_hole_e": [-0.01, -1.19], "species'_gain_of_bader_electrons_with_the_hole": 0.89, "range_of_the_like_atoms'_initial-state_shifts_from_this_one_eV": [-0.21, 0.08], "correction_for_the_hole's_images_already_included_eV": -0.02}}, {"line": "C 1s", "atom": "C8", "which_is": "C in Ru(C6H6)(chd), bonded to 2 H and 2 C", "atoms_like_it_with_itself": 2, "bond_lengths_ang": {"H": [1.09, 1.1], "C": [1.52, 1.53]}, "height_over_the_clean_face's_outermost_heavy_atom_ang": 3.3, "binding_energy_eV": {"r²SCAN": 284.98, "RPBE": 284.97, "PBEsol": 284.98}, "shifts": [{"from": "free Ru(C6H6)(chd)'s C bonded to 2 H and 2 C", "eV": {"r²SCAN": -0.12, "RPBE": -0.3, "PBEsol": -0.12}, "initial-state_part_in_r²SCAN_eV": 1.85, "final-state_part_in_r²SCAN_eV": -1.97}], "in_r²SCAN": {"bader_charge_without_and_with_the_hole_e": [-0.01, -1.06], "species'_gain_of_bader_electrons_with_the_hole": 0.71, "range_of_the_like_atoms'_initial-state_shifts_from_this_one_eV": [0.0], "correction_for_the_hole's_images_already_included_eV": -0.03}}, {"line": "Mo 3d5/2", "atom": "Mo9", "which_is": "surface Mo bonded to H and 10 Mo, and to C and Ru of the species", "atoms_like_it_with_itself": 1, "bond_lengths_ang": {"H": [2.09], "Mo": "2.70 to 3.17", "species C": [2.46], "species Ru": [3.0]}, "height_over_the_clean_face's_outermost_heavy_atom_ang": 0.1, "binding_energy_eV": {"r²SCAN": 227.79, "RPBE": 227.77, "PBEsol": 227.78}, "shifts": [{"from": "the substrate's own line", "eV": {"r²SCAN": -0.11, "RPBE": -0.12, "PBEsol": -0.11}, "initial-state_part_in_r²SCAN_eV": 0.03}], "in_r²SCAN": {"bader_charge_without_and_with_the_hole_e": [-0.26], "correction_for_the_hole's_images_already_included_eV": 0.0}}, {"line": "Mo 3d5/2", "atom": "Mo10", "which_is": "surface Mo bonded to 10 Mo, and to 2 C and Ru of the species", "atoms_like_it_with_itself": 1, "bond_lengths_ang": {"Mo": "2.68 to 3.18", "species C": [2.39, 2.55], "species Ru": [2.81]}, "height_over_the_clean_face's_outermost_heavy_atom_ang": 0.1, "binding_energy_eV": {"r²SCAN": 227.8, "RPBE": 227.79, "PBEsol": 227.79}, "shifts": [{"from": "the substrate's own line", "eV": {"r²SCAN": -0.1, "RPBE": -0.11, "PBEsol": -0.1}, "initial-state_part_in_r²SCAN_eV": 0.0, "final-state_part_in_r²SCAN_eV": -0.1}], "in_r²SCAN": {"bader_charge_without_and_with_the_hole_e": [0.31, -0.16], "correction_for_the_hole's_images_already_included_eV": 0.0}}, {"line": "Mo 3d5/2", "atom": "Mo11", "which_is": "surface Mo bonded to 10 Mo, and to 2 C of the species", "atoms_like_it_with_itself": 2, "bond_lengths_ang": {"Mo": "2.66 to 3.18", "species C": [2.25, 2.45]}, "height_over_the_clean_face's_outermost_heavy_atom_ang": 0.1, "binding_energy_eV": {"r²SCAN": 227.67, "RPBE": 227.67, "PBEsol": 227.67}, "shifts": [{"from": "the substrate's own line", "eV": {"r²SCAN": -0.22, "RPBE": -0.23, "PBEsol": -0.23}, "initial-state_part_in_r²SCAN_eV": -0.17, "final-state_part_in_r²SCAN_eV": -0.05}], "in_r²SCAN": {"bader_charge_without_and_with_the_hole_e": [0.24, -0.23], "range_of_the_like_atoms'_initial-state_shifts_from_this_one_eV": [0.0, 0.2], "correction_for_the_hole's_images_already_included_eV": 0.0}}, {"line": "Mo 3d5/2", "atom": "Mo12", "which_is": "surface Mo bonded to 10 Mo, and to C and Ru of the species", "atoms_like_it_with_itself": 1, "bond_lengths_ang": {"Mo": "2.59 to 3.36", "species C": [2.55], "species Ru": [2.58]}, "height_over_the_clean_face's_outermost_heavy_atom_ang": 0.1, "binding_energy_eV": {"r²SCAN": 227.89, "RPBE": 227.87, "PBEsol": 227.87}, "shifts": [{"from": "the substrate's own line", "eV": {"r²SCAN": -0.01, "RPBE": -0.03, "PBEsol": -0.03}, "initial-state_part_in_r²SCAN_eV": 0.04, "final-state_part_in_r²SCAN_eV": -0.05}], "in_r²SCAN": {"bader_charge_without_and_with_the_hole_e": [0.25, -0.22], "correction_for_the_hole's_images_already_included_eV": 0.0}}], "agreement_of_the_functionals": {"shifts_whose_sign_they_agree_on": 10, "shifts_whose_sign_they_disagree_on": 0, "other_shifts_within_0.1_eV_of_zero_in_one_or_more": 2, "their_mean_span": "0.15 eV, or 26% of the shifts' mean size"}, "clean_face's_top_atoms'_binding_energies_in_r²SCAN_eV": ["Mo bonded to 10 Mo, 0.0 Å deep: 227.71", "Mo bonded to 14 Mo, 2.1 Å deep: 228.03"], "structure": {"about": "In Å, with z along the outward normal. The atoms with lines are numbered, and the rest of the species and the slab's nearest atoms follow.", "cell_ang": [[10.891, 0.0, 0.0], [-3.63, 10.268, 0.0], [0.0, 0.0, 22.0]], "atoms": ["Ru1 0.00 0.00 0.00", "C2 -0.01 2.83 0.10", "C3 0.06 -3.33 0.30", "C4 1.22 -4.21 0.09", "C5 1.63 -1.42 0.63", "C6 -1.10 1.85 0.38", "C7 0.14 0.83 2.18", "C8 0.89 3.07 1.30", "Mo9 -1.88 1.38 -1.90", "Mo10 1.75 -1.11 -1.90", "Mo11 -0.09 -3.71 -1.91", "Mo12 0.93 1.51 -1.87", "C 2.58 -3.69 0.21", "C 0.36 -2.01 0.87", "C 2.71 -2.23 -0.03", "H 3.30 -4.19 0.85", "H 1.09 -5.25 0.42", "H -0.80 -3.83 0.73", "H -0.14 -1.80 1.81", "H 2.05 -0.74 1.37", "H 3.71 -1.86 0.27", "C 1.31 1.78 2.00", "C -1.10 1.08 1.60", "H 0.33 3.68 2.03", "H 1.78 3.64 1.02", "H 2.12 1.31 1.42", "H 1.73 2.00 2.98", "H 0.20 0.11 2.99", "H -2.00 0.56 1.91", "H -2.13 2.14 0.03", "H -0.55 3.84 -0.06", "Mo -0.03 3.92 -1.95", "Mo 2.66 -3.75 -1.90", "Mo 4.44 -1.19 -1.95", "Mo -1.03 -1.22 -1.89", "Mo 3.58 1.44 -1.99", "Mo 0.82 -6.29 -2.03", "Mo 2.64 0.13 -4.10", "Mo 1.75 2.70 -4.13", "Mo -2.79 0.10 -4.10", "Mo 0.84 -2.44 -4.10", "Mo -0.96 2.67 -4.10", "Mo -2.80 -3.74 -1.98", "Mo -4.59 1.38 -1.98", "Mo -0.99 -5.03 -4.14", "Mo -0.07 0.11 -4.08", "Mo 2.70 3.99 -1.99", "Mo -1.89 -2.48 -4.13", "Mo -3.69 2.67 -4.11", "Mo -1.88 -6.31 -2.00", "Mo 1.73 -5.02 -4.13", "Mo 3.55 -2.42 -4.13", "Mo -3.72 -1.20 -1.97", "Mo -5.48 -3.75 -1.99"]}, "run_times": ["the ground state of a slab in VASP, in PBEsol and then RPBE and then r²SCAN (91 atoms): 3,623 s on 16 vCPUs (AMD EPYC).", "a core hole of a slab in VASP, in PBEsol and then RPBE and then r²SCAN, 12 runs (91 atoms): 2,316 to 3,976 s each on 16 vCPUs (AMD EPYC, Intel Xeon)."]}